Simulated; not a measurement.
{"formula": "Zr3WN6", "space_group": "Cmc2_1", "property": "spin–orbit splittings at the band edges", "method": {"name": "r²SCAN with spin–orbit coupling", "program": "dft", "known_error": "In our tests on 11 semiconductors with no atom heavier than tellurium, r²SCAN's split-off energies were typically 5% under the measured ones (in Carrier and Wei, arXiv:cond-mat/0403409), while its gaps are usually too narrow, and its spin splittings have had only one test against measurement (Sakano et al., arXiv:1205.3005)."}, "notes": ["The bands, and so the gap, were made self-consistent with spin–orbit coupling, with no atom moved.", "Coordinates of k are in the reciprocal axes of the conventional cell.", "The remaining notes are on the crystal's structure and ground state.", "The gap in r²SCAN is typically 20 to 30% too narrow, by our tests."], "structure": {"cell": {"a": 8.592, "b": 10.934, "c": 5.321}, "sites": [["Zr", "4a", 0, 0.0951, 0], ["Zr", "8b", 0.1953, 0.4041, 0.0538], ["W", "4a", 0, 0.299, 0.5816], ["N", "4a", 0, 0.2875, 0.2274], ["N", "4a", 0, 0.4568, 0.7186], ["N", "8b", 0.1616, 0.019, 0.2777], ["N", "8b", 0.1631, 0.2299, 0.7531]], "relaxed_in": "r²SCAN", "starting_structure": "a calculated one from the Alexandria database"}, "values": {"r²SCAN_gap_without_the_coupling_eV": 1.98, "r²SCAN_gap_with_the_coupling_eV": 1.97, "valence_top_at": "near k = (0.13, 0.96, 0)", "conduction_bottom_at": "near k = (0, 0, 0.31)", "valence_spin_splitting_meV": 7, "conduction_spin_splitting_meV": 0}, "ground_state": {"method": "r²SCAN", "program": "dft", "energy_above_hull_meV_per_atom": 0, "magnetic_order": "none"}, "notes_on_the_results": {"notes": ["Without the coupling, neither edge is a threefold level that lies clear of the other bands, so no split-off energy is given.", "Spins at the valence edge: the band's two branches lie 6.5 meV apart. The edge lies 0.094 Å⁻¹ from the zone-boundary point k = (0, 1, 0), where time reversal makes them meet, and 10 meV higher than the band there. That is more than the splitting, so the edge has been moved by something else, and no linear coefficient describes it. Close to that point the band's branches part by 2αk, with α of 0.05 eV Å along [1 0 0] and next to nothing across it, which doesn't count as the edge's.", "Spins at the conduction edge: the band's two branches lie within 1 meV of each other. The edge is a valley away from the k-points at which time reversal makes them meet, so it has no linear coefficient. Of such points the band comes nearest to the edge at Γ, 216 meV higher, near which its branches part by 2αk, with α of 0.11 eV Å along [0 1 0] and next to nothing across it."]}, "run_times": {"this_property": ["r²SCAN+SOC single point with band energies (20 atoms, 48 k-points, with a search for the band edges over many further k-points): 65 s on 16 vCPUs (AMD EPYC)."]}}